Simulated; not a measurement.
{"step": "CH3C(O)O* + O* → CH2C(O)O* + OH*", "face": "Mo(110)", "about": "Part of a network of reactions for the thermal atomic layer deposition of Mo on itself. The slab was cut from the crystal at rev-vdW-DF2's lattice (a = 3.149 Å), and is 6.7 Å thick, with its lowest 50% of atoms held. In rev-vdW-DF2's tests of this slab with Cl, CO and an adatom, a finer k-mesh than the energies' moved an energy of adsorption by up to 0.03 eV (1.5%), a wider cell (where the site was the same) by 0.02 eV (0.8%), and more held layers by 0.02 eV (0.9%), where the percentages are of those energies' mean size. ", "method": "Plane-wave PAW DFT in our DFT code. rev-vdW-DF2 made the structures and vibrations, from starts that learned potentials proposed, and r²SCAN+rVV10, optB88-vdW and RPBE are single points on those structures. optB88-vdW is close kin to rev-vdW-DF2, so their agreement shows little, and RPBE has no dispersion, so it binds large fragments too weakly. A star marks what is adsorbed. Each fragment is alone in its cell on a clean face, where a film that grows is crowded and rough. Energies are electronic, with no zero-point energy unless they say so. The slab is Mo64, with its lowest 32 atoms held, in a cell of 1.12 nm² by 25 Å, with a dipole correction. Its k-mesh is 2×2 shifted for structures and 3×3 for energies, which are extrapolated from a Gaussian smearing of 0.2 eV. Each energy had a search for lower electronic states. rev-vdW-DF2's also tested for a magnet, and the other methods have spin only where it found one. Wavenumbers are with the slab held still, so by the reduced mass the stretch of a bond to one of its atoms is too low, by up to about half where that atom is much the lighter. Reactants and products are each at their lowest found, and apart, from runs that aren't among those timed here. Atoms count as bonded within 1.22 times the sum of their covalent radii plus 0.1 Å, and hollows of different stacking aren't told apart.", "search": "The learned potential PET-MAD began 18 scans and 40 guesses with the bonds half made, and refined the lowest, which it also tried at 24 other places. Another learned potential climbed from 32 copies of the lowest tops. DFT tried 4 of the lowest paths, and a lower one may exist. Moves between sites and conformers are taken to be faster than the step. One calculator jumped between all these structures, which is the likely cause of any warning on its trajectory's energy.", "known_errors": ["Against 15 barriers of small molecules on Ru, Rh, Ir and NiAl, derived from measurements (three are those of functionals that match molecular beams, one of them RPBE), the mean absolute error was 0.41 eV (46% of the mean size) in rev-vdW-DF2, 0.50 (55%) in r²SCAN+rVV10, 0.35 (39%) in optB88-vdW and 0.16 (18%) in RPBE. On average rev-vdW-DF2 put the 7 from the gas 0.56 eV (77%) too low, the 5 splittings on the surface 0.29 eV (31%) too low and the 3 recombinations 0.28 eV (22%) too high. In rev-vdW-DF2, 29 differences between them of over 0.2 eV (0.87 on average) were 58% off, and 86% had the right sign. So rev-vdW-DF2 missed our pass mark (0.2 eV and 25%, with differences under 50% off and 85% right in sign). RPBE met it. Trends between faces are barely tested. No measured case had a halogen, a precursor or a large ligand, or was on Mo or a silicide.", "A random 162 steps were searched again on PET-MAD alone, about three times as hard and from another seed. In rev-vdW-DF2 its top was over 0.1 eV lower (about 14% of a typical barrier) in 24, and that much higher in 11. Only 10 of the lower ones were converged saddles that lead to the products, and those were at most 0.5 eV lower.", "As a test of the program alone, VASP made r²SCAN+rVV10 single points on the same structures for 1099 steps of smaller fragments without spin. Its barriers differed from our DFT code's by a mean 0.004 eV (0.6% of their mean size), and by at most 0.03."], "outcome": "The top is a saddle that was converged on DFT's forces, with a negative curvature along its mode. DFT relaxations from its two sides gave the structures before and after it. Those could stop at 0.05 eV/Å, so either may be a shelf and no true minimum.", "top_above_the_reactants_eV": {"rev-vdW-DF2": 1.39, "r²SCAN+rVV10": 1.4, "optB88-vdW": 1.4, "RPBE": 1.46, "range": "0.07 eV, 5% of their mean size (0.01 eV without RPBE)"}, "reaction_energy_eV": {"rev-vdW-DF2": 0.9, "r²SCAN+rVV10": 0.86, "optB88-vdW": 0.92, "RPBE": 1.03, "range": "0.17 eV, 18% of their mean size (0.06 eV without RPBE)", "signs": "agree"}, "rates": {"about": "By transition-state theory, at kT/h over the highest in free energy of the top and the two sides, with no tunnelling, diffusion or count of equivalent paths. Where two fragments meet, a constant is per site, and is to be multiplied by both coverages. The adsorbate's atoms vibrate harmonically on a rigid slab, with imaginary modes and those under 50 cm⁻¹ raised to that, which understates the entropy of what is loosely bound.", "°C": [200, 300, 400], "forward": {"rev-vdW-DF2_zero_point_change_to_the_top_eV": -0.11, "rev-vdW-DF2_prefactor_over_the_top_at_300_°C_per_s": "3.2e+12", "log10_rate_constant_per_s": {"rev-vdW-DF2": [-1.2, 1.2, 2.9], "r²SCAN+rVV10": [-1.3, 1.1, 2.8], "optB88-vdW": [-1.3, 1.1, 2.8], "RPBE": [-2.0, 0.6, 2.4], "range": [0.8, 0.6, 0.5], "range_without_RPBE": [0.1, 0.1, 0.1]}}, "backward": {"rev-vdW-DF2_zero_point_change_to_the_top_eV": -0.09, "rev-vdW-DF2_prefactor_over_the_top_at_300_°C_per_s": "3.5e+12", "log10_rate_constant_per_s": {"rev-vdW-DF2": [8.4, 9.1, 9.6], "r²SCAN+rVV10": [7.7, 8.6, 9.2], "optB88-vdW": [8.4, 9.2, 9.7], "RPBE": [8.9, 9.6, 10.0], "range": [1.2, 1.0, 0.8], "range_without_RPBE": [0.7, 0.6, 0.5]}}}, "in_rev-vdW-DF2": {"apart": {"CH3C(O)O*": "C to 2 Mo; O to 2 Mo (×2)", "O*": "O to 3 Mo", "CH2C(O)O*": "C to 1 Mo; C to 2 Mo; O to 2 Mo (×2)", "OH*": "O to 3 Mo"}, "along_the_path": {"before": {"eV_against_the_top_on_the_structures_mesh": -1.24, "parting_C1–H2_Å": 1.09, "forming_H2–O8_Å": 2.44, "bonded": "C to 2 Mo; O to 2 Mo (×2); O to 3 Mo"}, "top": {"eV_against_the_top_on_the_structures_mesh": 0.0, "parting_C1–H2_Å": 1.6, "forming_H2–O8_Å": 1.12, "bonded": "C to 1 Mo; O to 2 Mo (×2); O to 3 Mo"}, "after": {"eV_against_the_top_on_the_structures_mesh": -0.09, "parting_C1–H2_Å": 2.63, "forming_H2–O8_Å": 0.98, "bonded": "O to 2 Mo (×2); O to 3 Mo"}}, "at_the_top": {"bonds_to_the_slab_Å": {"C5–Mo(s)": [2.67], "O6–Mo(s)": [2.21, 2.21], "O7–Mo(s)": [2.15, 2.3], "O8–Mo(s)": [2.09, 2.17, 2.22]}, "own_bonds_Å": {"C1–H3": 1.09, "C1–H4": 1.09, "C1–C5": 1.39, "C5–O6": 1.35, "C5–O7": 1.33, "H2–O8": 1.12}, "bader_charge_e": -1.89, "bader_charges_e": {"C1": -0.13, "H2": 0.49, "H3": 0.05, "H4": 0.06, "C5": 1.13, "O6": -1.16, "O7": -1.17, "O8": -1.16}, "work_function_eV": {"clean": 4.84, "with_it": 4.55}, "d_band_centre_of_the_bonded_atoms_when_clean_eV": -0.21, "largest_move_of_a_slab_atom_Å": 0.16, "wavenumbers_cm-1": "649i 123 173 204 232 259 313 322 440 518 568 606 653 664 886 918 977 1148 1189 1285 1399 1587 3053 3153", "structure_Å": "C1 0.00 0.00 3.31; H2 -0.59 -1.12 2.33; H3 0.93 -0.34 3.76; H4 -0.90 0.00 3.93; C5 0.07 0.96 2.31; O6 1.22 1.35 1.73; O7 -1.05 1.46 1.79; O8 -0.99 -1.58 1.39; Mo(s) -0.88 0.06 -0.02; Mo(s) 2.06 0.14 0.08; Mo(s) 1.11 2.75 0.03; Mo(s) -1.65 2.65 0.10; Mo(s) 0.28 -2.52 0.02; Mo(s) -2.56 -2.44 0.08"}}, "run_times": ["a search for a fragment's poses with the learned potential PET-MAD (71 atoms): 276 s on 16 vCPUs (AMD EPYC).", "a search for a step's saddles with the learned potential PET-MAD (72 atoms): 1,245 s on 16 vCPUs (Intel Xeon).", "rev-vdW-DF2 search for a saddle and its ends in our DFT code, with the learned potential PET-MAD choosing the steps (72 atoms): 1,219 s on 16 vCPUs (Intel Xeon).", "rev-vdW-DF2 relaxation of a slab in our DFT code (64 atoms): 29 s on 16 vCPUs (AMD EPYC).", "rev-vdW-DF2 single point on a slab in our DFT code, with a search for lower electronic states, 3 runs (64 to 72 atoms): 20 to 714 s each on 16 vCPUs (AMD EPYC, Intel Xeon).", "r²SCAN+rVV10 single point on a slab in our DFT code, with a search for lower electronic states, 2 runs (64 to 72 atoms): 166 to 338 s each on 16 vCPUs (AMD EPYC, Intel Xeon).", "optB88-vdW single point on a slab in our DFT code, with a search for lower electronic states, 2 runs (64 to 72 atoms): 41 to 164 s each on 16 vCPUs (AMD EPYC).", "RPBE single point on a slab in our DFT code, with a search for lower electronic states, 2 runs (64 to 72 atoms): 43 to 45 s each on 16 vCPUs (AMD EPYC).", "searches for saddles and their ends with a learned potential, and not DFT (72 atoms): 18 s on one shared H100.", "rev-vdW-DF2 force constants of an adsorbate by finite differences in our DFT code, 2 runs (72 atoms): 345 to 499 s each on 16 vCPUs (AMD EPYC)."]}